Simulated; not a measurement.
{"formula": "SeOF2", "space_group": "P2_1", "property": "a calculation that gave no result", "of": {"calculation": "band gap's change with temperature"}, "method": {"name": "the non-adiabatic theory of Allen, Heine and Cardona, with r²SCAN's electrons and harmonic phonons from displaced atoms in a supercell", "program": "VASP 6.6.1, and our DFT code for the ground state and the response to a field"}, "notes": ["The remaining notes are on the crystal's structure and ground state.", "The gap of a halide in r²SCAN+rVV10 is typically 25 to 35% too narrow, by our tests."], "structure": {"cell": {"a": 5.203, "b": 7.462, "c": 5.721, "beta": 102.7}, "sites": [["Se", "2a", 0.0323, 0, 0.2916], ["Se", "2a", 0.3633, 0.7084, 0.0867], ["O", "2a", 0.1221, 0.7741, 0.2525], ["O", "2a", 0.2002, 0.504, -0.0068], ["F", "2a", 0.1465, 0.7952, 0.7927], ["F", "2a", 0.2289, 0.4013, 0.591], ["F", "2a", 0.2952, 0.0676, 0.123], ["F", "2a", 0.4809, 0.0781, 0.6601]], "relaxed_in": "r²SCAN+rVV10", "starting_structure": "a calculated one from the Alexandria database"}, "ground_state": {"method": "r²SCAN+rVV10", "program": "our DFT code", "energy_above_hull_meV_per_atom": 78, "magnetic_order": "none"}, "notes_on_the_results": {"notes": ["In r²SCAN it has an imaginary phonon, of 1i meV, away from Γ, so there are no harmonic vibrations to average over. So soft a mode depends on the functional and the meshes, and needn't mean that the crystal distorts. That phonon's wave vector is (0, 0, 0.5), in the reciprocal axes of the cell that is given. In a first supercell, of 64 atoms, a phonon branch came out imaginary or nearly so between the calculated wave vectors, so the run was repeated in one of 128 atoms, whose result this is. In the first supercell the gap's shifts at a fixed lattice, at 0 and 300 K, were −1013 and −1656 meV, with a slope of −2.969 meV/K, and may be far off.", "The vibrations are calculated without rVV10, in the cell that was relaxed with it, so this may come from the calculation and not from the crystal.", "The remaining notes are on the crystal's structure and ground state.", "The crystal lies 78 meV per atom above another structure of this formula, a measured one (COD 4031233) in space group Pca2_1, made of separate SeOF₂ molecules."]}, "run_times": {"this_calculation": ["Our DFT code, r²SCAN single point (16 atoms, 40 k-points): 15 s on 4 vCPUs (Intel Xeon).", "Our DFT code, r²SCAN DFPT permittivity and Born charges with their ground state (16 atoms, 40 k-points, further k-points of its own for the field's response): 21 s on 16 vCPUs (Intel Xeon).", "The learned potential PET-OMAD, relaxation, and quasi-harmonic phonons in supercells (16-atom unit cell): 71 s on 16 vCPUs (Intel Xeon).", "The learned potential PET-MAD, relaxation, and quasi-harmonic phonons in supercells (16-atom unit cell): 2.2 min on 16 vCPUs (AMD EPYC)."]}}